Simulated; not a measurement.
{"formula": "Ag5(PO4)Se", "space_group": "P4/nmm", "property": "refractive index and optical absorption", "method": {"name": "r²SCAN by independent particles, moved to HSE06's gap, without excitons, local fields, phonons or spin–orbit coupling", "program": "dft", "known_error": "In our tests on 54 crystals with direct gaps over 1.2 eV, it missed the refractive index measured below the gap by 3% on average, while Abbe numbers were about a quarter too high, and absorption near the edge was often only half the measured."}, "notes": ["Local fields, which are strong in a molecule or a molecular ion, would lower the index most along its bonds, and can halve the birefringence.", "The onsets share the error of HSE06's gap. In our tests on 80 compounds of Cu or Ag, HSE06 missed the measured gap by 0.35 eV on average, and was usually too narrow.", "The remaining notes are on the crystal's structure and ground state.", "r²SCAN puts Cu's and Ag's filled d levels too high, so such a compound's gap is typically 0.8 to 1.5 eV too narrow, and can close."], "caution": "Some of these results are doubtful; see the notes after them.", "values": {"refractive_index_at_long_wavelengths": 2.41, "electronic_permittivity": 5.79, "refractive_index_at_589_nm": 2.63, "refractive_index_at_589_nm_by_polarisation": {"across c": 2.67, "along c": 2.55}, "birefringence_at_long_wavelengths": 0.097, "birefringence_at_589_nm": 0.125, "abbe_number": null, "onset_of_direct_absorption_at_1_per_μm_eV": 1.72, "onset_above_band_gap_eV": 0.37, "onset_of_direct_absorption_at_10_per_μm_eV": 2.77, "direct_absorption_at_589_nm_per_μm": 4.1, "efficiency_of_an_ideal_solar_cell_0.5_μm_thick_by_direct_absorption_percent": 20.5}, "structure": {"origin_choice": 2, "cell": {"a": 6.872, "c": 7.29}, "sites": [["Ag", "2c", 0.25, 0.25, 0.0308], ["Ag", "8j", 0.032, 0.032, 0.3053], ["P", "2a", 0.75, 0.25, 0], ["O", "8i", 0.25, 0.5656, 0.8775], ["Se", "2c", 0.25, 0.25, 0.5082]], "relaxed_in": "r²SCAN", "starting_structure": "a calculated one from the Materials Project"}, "ground_state": {"method": "r²SCAN", "program": "dft", "energy_above_hull_meV_per_atom": 0, "magnetic_order": "none"}, "notes_on_the_results": {"notes": ["Every transition is moved up by 0.74 eV, which makes the least direct gap 1.71 eV, as in HSE06. The band gap in HSE06 is 1.35 eV, and without phonons nothing is absorbed between the two.", "The transition across r²SCAN's least direct gap, at Γ, is allowed: its Kane energy 2|p|²/m is 1.54 eV, as a mean over polarisations (2.3 across c and 0.00 along c). That is summed over the 2 transitions within about 0.03 eV of the lowest.", "Some polarisation reaches 1 per μm at 1.71 eV, and at 2.31 eV all of them do, a spread of 0.60 eV. By axis, it is first reached at 1.71 eV across c and 2.31 eV along c.", "Up to 9 eV, the mean ε₂, smoothed, has peaks of 2.7 at 3.0 eV, 4.3 at 3.9 eV and 6.0 at 6.6 eV.", "Light of 589 nm lies above the direct gap, so the index there is the real part of a complex one, which we haven't tested and which can change fast with the wavelength. The mean index rises by 0.0227 from 656 to 486 nm, for an Abbe number of 71.9, which doesn't count, since the crystal absorbs at or near those wavelengths.", "Sunlight (AM1.5G) offers 34.7 mA/cm² above the band gap of 1.35 eV, of which a film 500 nm thick on a mirror, with no reflection at its front, absorbs 21.4 by direct transitions. With only the radiative loss of a perfect absorber with that gap, a film's efficiency would be 20.5%. With so indirect a gap a real film also absorbs with a phonon's help, as silicon does, and could be far more efficient."]}, "run_times": {"this_property": ["HSE06 single point with band energies (22 atoms, 54 k-points, bands at 1 k-point): 59 s on 16 vCPUs (AMD EPYC).", "r²SCAN single point with independent-particle optics, 2 runs (22 atoms, 5×5×5 k-mesh): 31 s (1 k-point for the optics, 30 empty bands) and 8.6 min (72 empty bands) on 4 vCPUs (AMD EPYC).", "Together these used 52 vCPU-minutes."]}}